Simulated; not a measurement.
{"formula": "BaPbCd2F8", "space_group": "I-4m2", "property": "relaxed structure and formation energy", "method": {"name": "r²SCAN", "program": "dft", "known_error": "On oxides and halides in our tests, it missed measured formation enthalpies by 0.07 eV per atom and volumes by 1% on average. Its competing phases and elements may have used any of our builds. Put on one zero, their energies agreed within 0.13 meV per atom in nine of ten, but about one magnetic run in fifty ended in another state."}, "notes": ["A learned potential took the relaxation's first steps, and DFT finished it. No distortion of lower symmetry was looked for, except any that an order of spins or orbitals brings, so the crystal may be unstable against one.", "The values with spin–orbit coupling rest on a further run, with no atom moved. All the others leave it out. In our tests on four compounds of Pb, formation energies lay 0.12 eV per atom below measured enthalpies on average without the coupling, and 0.03 below with it.", "The hull is built from a list of measured and predicted phases of these elements, in the same method. Most of those were relaxed by a learned potential and then loosely by DFT, which in a few left the potential's cell as it was.", "Without spin–orbit coupling, which lowers free atoms of Tl, Pb, Bi and Po, the cohesive energy is too high.", "A label such as Cd1 counts that element's sites, in the structure's order.", "The formation energy is relative to bcc Ba, fcc Pb, hcp Cd and F₂ molecules.", "Our list of phases has no other structure of this formula, so none was compared.", "Without spin–orbit coupling, the gap in r²SCAN of a halide of Tl or Pb is typically about 10% too narrow."], "structure": {"cell": {"a": 5.772, "c": 11.221}, "sites": [["Ba", "2a", 0, 0, 0], ["Pb", "2c", 0, 0.5, 0.25], ["Cd", "2b", 0, 0, 0.5], ["Cd", "2d", 0, 0.5, 0.75], ["F", "16j", 0.2228, 0.2437, 0.6278]], "relaxed_in": "r²SCAN", "before_relaxation": {"source": "a calculated one from the Alexandria database", "space_group": "I-4m2", "cell": {"a": 5.855, "c": 11.437}, "sites": [["Ba", "2a", 0, 0, 0], ["Pb", "2c", 0, 0.5, 0.25], ["Cd", "2b", 0, 0, 0.5], ["Cd", "2d", 0, 0.5, 0.75], ["F", "16j", 0.2248, 0.2435, 0.6278]]}}, "values": {"formation_energy_eV_per_atom": -2.888, "energy_above_hull_meV_per_atom": 45, "cohesive_energy_eV_per_atom": 4.06, "band_gap_eV": 4.28, "gap_is_direct": false, "least_direct_gap_eV": 4.93, "density_g_per_cm3": 6.41, "volume_Å3_per_atom": 15.57, "magnetic_order": "none", "formation_energy_with_spin_orbit_eV_per_atom": -2.854, "band_gap_with_spin_orbit_eV": 4.27, "least_direct_gap_with_spin_orbit_eV": 4.83, "dimensions_of_bonding": 3, "is_polar": false, "nearest_neighbours_Å": {"Cd–F": 2.38, "Pb–F": 2.53, "Ba–F": 2.61}, "neighbours": {"Ba": "8 F at 2.61 Å [BaF₈ cube]", "Pb": "8 F at 2.53 Å [PbF₈ cube]", "Cd1": "8 F at 2.38 Å [CdF₈ cube]", "Cd2": "8 F at 2.39 Å [CdF₈ cube]", "F": "2 Cd at 2.38 and 2.39 Å, 1 Pb at 2.53 Å and 1 Ba at 2.61 Å"}, "lowest_mixture_of_other_formulas": [{"formula": "CdF2", "space_group": "Fm-3m", "share_of_atoms": 0.5, "formation_energy_eV_per_atom": -2.495, "structure_is_from": "the Materials Project"}, {"formula": "BaF2", "space_group": "Fm-3m", "share_of_atoms": 0.25, "formation_energy_eV_per_atom": -4.183, "structure_is_from": "the Materials Project"}, {"formula": "PbF2", "space_group": "Fm-3m", "share_of_atoms": 0.25, "formation_energy_eV_per_atom": -2.557, "structure_is_from": "the Materials Project"}], "energy_above_that_mixture_meV_per_atom": 45}, "notes_on_the_results": {"notes": ["Through its 8 F, Ba shares edges with 4 Pb and 8 Cd. Through its 8 F, Pb shares edges with 4 Ba and 8 Cd. Through its 8 F, each Cd shares edges with 4 Ba, 4 Pb and 4 Cd.", "No moments survive from a start with parallel spins.", "The band gap is indirect, from the zone-boundary point k = (0.5, 0.5, 0.5) to Γ. The least direct gap lies at a point near k = (0.39, 0.05, 0.03). Here k is in the reciprocal axes of the conventional cell."]}, "run_times": {"relaxation_and_ground_state": ["The learned potential PET-MAD, first guess at the structure, which DFT may not use (12 atoms): 8 s on 4 vCPUs (AMD EPYC).", "r²SCAN single point, 3 runs (12 atoms): from 13 s (32 k-points) to 26 s (75 k-points, spin-polarised) on 4 vCPUs (Intel Xeon), summing to 55 s.", "r²SCAN relaxation (12 atoms, 75 k-points, 4 steps): 16 s on 4 vCPUs (Intel Xeon).", "r²SCAN single point with band energies, 3 runs (12 atoms, 75 k-points): from 17 s (bands at 11 k-points) to 30 s (bands at 34 k-points) on 4 vCPUs (Intel Xeon), summing to 72 s.", "r²SCAN+SOC single point with band energies (12 atoms, 32 k-points, bands at 12 k-points): 16 s on 16 vCPUs (Intel Xeon).", "Together these used 14 vCPU-minutes."]}}